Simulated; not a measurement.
{"material": "amorphous B₆₇Si₃₃ oxynitride with 26% N", "nominal_atomic_percent": {"B": 27.09, "N": 15.49, "O": 44.08, "Si": 13.34}, "how_its_cells_were_made": "The learned potential PET-MAD-S 1.6 cooled 6 melts of about 103 atoms (starting temperature 3800 to 4400 K) at 110 to 120 K/ps, with its pressure corrected to DFT's, to 45% of their starting temperature, and then to 300 K in a few ps. VASP, in r²SCAN+rVV10 without spin, then relaxed each glass's atoms and volume at 0 K. Springs kept the hot anions from pairing. So fast a quench leaves more disorder than a real glass has, and the composition may really crystallise or unmix.", "caution": "Some of these results are doubtful; see the notes after them.", "cell": "Number 3 of 6. One cell's values scatter about the glass's.", "atoms_in_the_cell": {"B": 28, "N": 16, "O": 44, "Si": 13}, "structure": {"method": "A learned potential's quench, last relaxed in r²SCAN+rVV10 by our DFT code.", "cubic_cell_side_angstrom": 11.116, "positions_angstrom": {"B": [[4.48, 1.43, 4.85], [10.59, 10.47, 1.31], [7.23, 8.2, 9.0], [0.06, 5.42, 1.9], [3.78, 0.94, 7.37], [2.15, 10.73, 8.48], [2.2, 5.85, 8.88], [10.33, 8.48, 8.6], [6.79, 1.07, 1.39], [5.59, 0.98, 2.76], [2.02, 7.49, 10.69], [7.35, 5.93, 8.03], [7.13, 7.91, 6.51], [0.07, 7.46, 6.55], [10.81, 5.9, 8.54], [4.5, 10.66, 1.05], [6.61, 6.32, 10.36], [7.56, 9.63, 4.76], [8.39, 4.16, 2.97], [4.19, 4.84, 7.87], [2.82, 9.67, 10.56], [0.07, 5.18, 5.44], [5.62, 8.15, 4.72], [10.91, 8.4, 11.02], [10.39, 3.65, 0.24], [3.77, 0.73, 9.99], [1.02, 3.96, 9.61], [3.58, 3.12, 9.64]], "N": [[6.43, 9.15, 4.02], [5.46, 0.54, 1.39], [6.89, 5.37, 9.28], [6.22, 7.19, 5.62], [10.86, 7.28, 7.98], [7.69, 9.18, 6.15], [4.53, 3.97, 9.0], [7.34, 7.35, 7.85], [0.88, 5.25, 8.99], [10.88, 6.6, 5.44], [3.32, 0.47, 8.6], [4.15, 1.19, 6.19], [4.89, 0.41, 3.89], [10.0, 9.67, 7.76], [3.73, 10.73, 10.92], [7.64, 5.12, 6.81]], "O": [[2.71, 6.69, 9.82], [9.63, 5.19, 8.47], [1.12, 4.72, 4.69], [6.86, 7.66, 10.2], [7.68, 4.55, 1.96], [3.54, 5.17, 3.79], [10.47, 8.71, 3.82], [9.49, 2.72, 0.68], [10.83, 10.85, 5.32], [10.47, 4.84, 0.89], [10.5, 4.33, 6.21], [4.39, 2.71, 4.31], [6.8, 2.52, 8.62], [4.06, 2.01, 10.32], [0.7, 7.35, 10.93], [10.07, 8.61, 9.96], [6.07, 4.73, 4.44], [6.1, 5.92, 0.45], [4.29, 8.53, 4.45], [9.04, 2.8, 7.37], [2.74, 8.52, 0.14], [1.68, 7.12, 3.66], [9.02, 1.37, 9.54], [10.89, 9.16, 1.04], [4.28, 9.71, 2.03], [2.23, 3.31, 9.63], [5.01, 4.98, 6.8], [7.51, 9.53, 8.86], [0.74, 8.62, 6.22], [10.39, 0.21, 0.26], [6.76, 1.76, 2.64], [8.5, 10.44, 4.17], [7.96, 0.47, 7.33], [1.34, 10.88, 7.41], [9.12, 3.89, 3.91], [6.39, 3.4, 11.03], [1.94, 9.81, 9.48], [5.09, 4.06, 2.11], [0.01, 3.33, 10.26], [2.99, 5.49, 7.84], [1.38, 5.04, 2.12], [10.52, 10.96, 2.59], [10.55, 6.36, 2.68], [7.84, 0.72, 0.65]], "Si": [[6.29, 4.47, 1.13], [9.16, 4.37, 7.1], [4.9, 9.81, 3.56], [2.0, 5.51, 3.57], [6.24, 5.47, 5.87], [10.09, 10.27, 3.99], [8.18, 1.78, 8.23], [0.15, 10.06, 6.67], [8.33, 10.03, 7.52], [9.21, 1.27, 0.01], [6.19, 3.77, 9.45], [4.76, 4.12, 3.69], [0.07, 7.29, 3.88]]}}, "density": {"method": "The volume that VASP's r²SCAN+rVV10 gave after the learned potential's quench.", "known_error": "It was 4% from the measured density (root mean square) in 45 oxide glasses and dense films.", "g_per_cm3": 1.93}, "thermal_conductivity": {"method": "Calculated by the harmonic theory of Allen and Feldman, in r²SCAN+rVV10 without spin, by our plane-wave PAW DFT code. That relaxed the cell's atoms again at its volume, to 0.003 eV/Å, and found its force constants by perturbation theory, at 500 eV and Γ. They were interpolated to 4×4×4 wavevectors, with the long-ranged forces of the Born charges. A mode's diffusivity sums its couplings to the others by the heat flux, and we gave that sum's delta function a Gaussian's standard deviation of 2 meV, which is four spacings of the lower half of the modes. The modes have Bose–Einstein statistics, and the structure is frozen at every temperature. Anharmonicity, the long free paths of sound waves, any electrons' heat and a film's interfaces are left out.", "known_error": "It usually reads low, and it failed its check on films. For about 55 bulk oxide glasses at room temperature, it gave a median 0.8 of the measured value, and 0.65 to 1.1 for eight in ten. About a quarter of those were measured as diffusivities, which we multiplied by our own heat capacities. For 19 oxide and nitride films the median was 0.8 too, but that range was 0.5 to 1.6, and it predicted the changes between one laboratory's films no better than assuming none. In–Zn and In–Ga–Zn oxides read 0.45 to 0.75, and no oxide of Hf or Zr could be checked. Other temperatures are nearly unchecked, and the cold values can be much lower still, as Si₃N₄'s was at 100 K.", "at_300_k_w_per_m_k": 0.734, "along_x_y_and_z_at_300_k_w_per_m_k": [0.606, 0.747, 0.849], "by_temperature_w_per_m_k": {"100 K": 0.339, "150 K": 0.477, "200 K": 0.583, "250 K": 0.667, "300 K": 0.734, "400 K": 0.837, "500 K": 0.91, "600 K": 0.963}}, "dielectric_response": {"method": "Perturbation theory in r²SCAN+rVV10 by our DFT code, on a shifted 2×2×2 mesh, with the ions' part from the harmonic modes at Γ. One soft mode can dominate that part in a cell.", "known_error": "These weren't themselves checked against measurements. In 356 oxide cells both constants were a median 2% above those of a method in VASP, whose static constant erred by about 25% against measured oxides. That one was 1.6 to 1.8 times too high for five of nine films with much La or Zr, and only 0.4 to 0.6 of the four highest measured constants, those of Nb₂O₅, SrTa₂O₆, LaLuO₃ and a bismuth borate.", "electronic_dielectric_constant": 2.34, "static_dielectric_constant": 3.79, "mean_born_charges_e": {"B": 2.04, "N": -1.84, "O": -1.59, "Si": 3.26}}, "notes_on_the_results": {"caution": ["In this cell, as last relaxed in r²SCAN+rVV10 by our DFT code, boron has only two neighbours within 2 Å at 2 of 28 sites. The learned potential's fast quench often leaves such atoms, which a real glass needn't have. In r²SCAN+rVV10, cells with them typically have a harmonic mode at 1,800 to 2,100 cm⁻¹, which cells without them lack."]}, "run_times": ["r²SCAN+rVV10 relaxation, perturbation theory with a field and Allen–Feldman sums in our DFT code (101 atoms): 377 s on 16 vCPUs (AMD EPYC)."]}